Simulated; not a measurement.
{"formula": "La12Co5Ir", "space_group": "C2/m", "property": "Mössbauer parameters", "of": {"nucleus": "193Ir"}, "method": {"name": "r²SCAN+rVV10", "program": "dft", "known_error": "These runs use's own PAW data, which differ from the ground state's."}, "notes": ["Spin–orbit coupling is left out, which can move the gradients at and beside Ir. In our tests it moved some heavy elements' by next to nothing, and Bi's in Bi₂Se₃ by over half.", "The remaining notes are on the crystal's structure and ground state.", "r²SCAN puts the magnetic metals Cr, Fe and Co too low in energy beside many of their compounds, so one that has been made can seem unstable, most of all where that element is among its competing phases."], "values": {"sites": {"Ir": {"isomer_shift_mm_per_s": 3.9, "quadrupole_splitting_mm_per_s": -0.55, "Vzz_1e21_V_per_m2": -3.56, "asymmetry": 0.05, "Vzz_axis": "at 57° to its shortest bond (to La)"}}}, "structure": {"cell": {"a": 7.098, "b": 12.309, "c": 12.701, "beta": 100.13}, "sites": [["La", "4i", 0.1198, 0, 0.3822], ["La", "4i", 0.3011, 0, 0.8863], ["La", "8j", 0.1351, 0.3283, 0.3825], ["La", "8j", 0.2014, 0.1657, 0.1123], ["Co", "2a", 0, 0, 0], ["Co", "4g", 0, 0.334, 0], ["Co", "4h", 0, 0.1667, 0.5], ["Ir", "2d", 0, 0.5, 0.5]], "relaxed_in": "r²SCAN+rVV10", "starting_structure": "a calculated one from the Alexandria database"}, "ground_state": {"method": "r²SCAN+rVV10", "program": "dft", "energy_above_hull_meV_per_atom": 117, "magnetic_order": "none"}, "notes_on_the_results": {"notes": ["The parameters are for atoms at rest. Velocities are for the γ ray of 73 keV. The splitting has the sign of eQVzz, for the ground level's tabulated quadrupole moment Q of +751 mb (Stone, IAEA, INDC(NDS)-0833, 2021).", "By Löwdin's projections in the DFT code, Ir's d orbitals hold 8.09 electrons, and dxy + dx²−y² − (dxz + dyz)/2 − dz² is −0.04, with z along the axis of Vzz. These counts move charge from anions to cations, so they compare only between sites with like neighbours, and to about 0.03 electron. A positive imbalance makes Vzz more positive, but uneven p orbitals, which aren't counted, often outweigh it.", "The isomer shift is against Ir metal, from the density at the nucleus by a straight line that is fitted to the measured shifts of 7 sites. So few sites make the known error itself unsure, and five of them are complex ions, which we calculated in salts of our own choice."]}, "run_times": {"this_property": ["r²SCAN+rVV10 single point with electric field gradients (18 atoms, 405 k-points): 2.3 min on 16 vCPUs (Intel Xeon).", "r²SCAN+rVV10 single point with electric field gradients on a coarser k-mesh as a check (18 atoms, 196 k-points): 3.6 min on 4 vCPUs (Intel Xeon).", "r²SCAN+rVV10 single point (18 atoms, 196 k-points): 45 s on 16 vCPUs (AMD EPYC).", "Together these used 63 vCPU-minutes."]}}